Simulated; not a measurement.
{"formula": "Nb2Fe3Ir", "space_group": "R-3m", "property": "plasma frequency and Fermi velocity", "method": {"name": "r²SCAN", "program": "The DFT code and BoltzTraP2 26.3.1", "known_error": "In our tests on 28 metals, its plasma frequencies missed the measured ones by 13% in the median and were mostly too high, most of all in the magnets Fe and FeSn, at 1.7 and 2.6 times the measured."}, "notes": ["BoltzTraP2 interpolated the bands from 968 irreducible k-points. The sums over the Fermi surface are at 300 K, without spin–orbit coupling. The plasma frequency is Drude's, unscreened. All electrons are taken to have one mean free path λ, which isn't calculated. Correlations that make electrons heavier are left out.", "These are the figures of the magnetic order that is given, and can change much with that order.", "The remaining notes are on the crystal's structure and ground state.", "r²SCAN puts the magnetic metals Cr, Fe and Co too low in energy beside many of their compounds, so one that has been made can seem unstable, most of all where that element is among its competing phases.", "r²SCAN can give a metal moments that are too large, or that the real one lacks, and can choose the wrong order."], "values": {"plasma_frequency_eV": 2.6, "rms_fermi_velocity_1e5_m_per_s": 1.96, "resistivity_times_mean_free_path_1e-16_ohm_m2": 15.9, "lowest_plasma_frequency_eV": 2.44, "highest_plasma_frequency_eV": 2.68, "resistivity_times_mean_free_path_along_best_axis_1e-16_ohm_m2": 15.1, "resistivity_times_mean_free_path_along_worst_axis_1e-16_ohm_m2": 17.8}, "structure": {"cell": {"a": 4.88, "c": 12.518}, "sites": [["Nb", "6c", 0, 0, 0.3734], ["Fe", "9d", 0.5, 0, 0.5], ["Ir", "3a", 0, 0, 0]], "relaxed_in": "r²SCAN", "starting_structure": "a calculated one from the Alexandria database"}, "ground_state": {"method": "r²SCAN", "program": "dft", "energy_above_hull_meV_per_atom": 55, "magnetic_order": "antiferromagnetic"}, "notes_on_the_results": {"notes": ["The plasma frequency is 2.68 eV in the ab plane and 2.44 along c, with a root mean square of 2.60. On their own k-mesh, these sums have 0.96 states per eV and atom at the Fermi level.", "The resistivity times λ is 15.1 × 10⁻¹⁶ Ω m² in the ab plane and 17.8 along c, with a harmonic mean of 15.9."]}, "run_times": {"this_property": ["r²SCAN single point with band energies, 8 runs (12 atoms, 500 k-points, spin-polarised): from 16 s (bands at 58 k-points) to 55 s (bands at 320 k-points) on 16 vCPUs (AMD EPYC), summing to 4.8 min.", "BoltzTraP2, band interpolation and Boltzmann transport, 4 runs (12 atoms, 22 bands): from 7 s (132 irreducible k-points) to 14 s (968 irreducible k-points) on 4 vCPUs (Intel Xeon), summing to 37 s.", "Together these used 79 vCPU-minutes."]}}